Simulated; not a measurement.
{"formula": "RuIrP", "space_group": "F-43m", "property": "Bader charges", "method": {"name": "r²SCAN, with Bader's analysis of the density", "program": "our DFT code", "known_error": "In our tests on over 100 crystals, our DFT code's and VASP's mean charges of an element differed by 0.01 e in the median, and by about 0.3 e at most, in perchlorates, where our DFT code's match a calculation with all the electrons."}, "notes": ["A Bader charge is not an oxidation state: in a salt it's usually smaller, and in an alloy it also counts how the atoms share the space.", "Our own script averages the atoms' charges, and gives any maximum of the density on a bond between two like atoms of a non-metal or metalloid to those atoms.", "Electrons between the atoms, as in an electride, count as an atom's unless the density has a maximum there.", "The values leave out spin–orbit coupling."], "structure": {"cell": {"a": 5.528}, "sites": [["Ru", "4a", 0, 0, 0], ["Ir", "4b", 0.5, 0.5, 0.5], ["P", "4c", 0.25, 0.25, 0.25]], "relaxed_in": "r²SCAN", "starting_structure": "a calculated one from the Alexandria database"}, "values": {"mean_charges_e": {"Ru": 0.19, "Ir": -0.28, "P": 0.09}, "mean_basin_volumes_Å3": {"Ru": 14.3, "Ir": 17.0, "P": 10.9}}, "ground_state": {"method": "r²SCAN", "program": "our DFT code", "energy_above_hull_meV_per_atom": 50, "magnetic_order": "none"}, "run_times": {"this_property": ["Our DFT code, r²SCAN single point with Bader charges (3 atoms, 17×17×17 k-mesh): 10 s on 4 vCPUs (AMD EPYC)."]}}